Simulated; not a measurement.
{"formula": "La5Pb3P", "space_group": "P6_3/mcm", "property": "band gap", "method": {"name": "HSE06, without phonons or spin–orbit coupling, but for the values that name the coupling", "program": "dft", "known_error": "In our tests HSE06 closed several narrow gaps, of up to 0.3 eV, and an optical one of 0.75 eV. A zero can also be false where the real crystal has a lower symmetry."}, "caution": "The crystal's structure or ground state is in some doubt; see the notes after the results.", "values": {"band_gap_eV": 0.0, "band_gap_with_spin_orbit_eV": 0.0}, "structure": {"cell": {"a": 9.646, "c": 7.359}, "sites": [["La", "4d", "1/3", "2/3", 0], ["La", "6g", 0.2368, 0, 0.25], ["Pb", "6g", 0.5979, 0, 0.25], ["P", "2b", 0, 0, 0]], "relaxed_in": "r²SCAN", "starting_structure": "a calculated one from the Materials Project"}, "ground_state": {"method": "r²SCAN", "program": "dft", "energy_above_hull_meV_per_atom": 0, "band_gap_eV": 0.0, "band_gap_with_spin_orbit_eV": 0.0, "magnetic_order": "none"}, "notes_on_the_results": {"notes": ["The valence and conduction bands overlap, by at least 0.06 eV.", "When HSE06 is made self-consistent with spin–orbit coupling, any gap is still under 0.05 eV.", "The remaining notes are on the crystal's structure and ground state.", "The ground state's bands, in r²SCAN, touch or overlap only slightly, and that functional can close a real gap.", "Spin–orbit coupling takes the ground state's density of states at the Fermi level from 0.16 to 0.19 per eV per atom."]}, "run_times": {"this_property": ["HSE06 single point with band energies (18 atoms, 36 k-points, bands at 6 k-points): 59 s on 32 vCPUs (AMD EPYC).", "HSE06+SOC single point with band energies (18 atoms, 36 k-points, bands at 2 k-points): 18 min on 8 vCPUs (AMD EPYC).", "Together these used 3.0 vCPU-hours."]}}